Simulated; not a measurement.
{"material": "Ru(0001) on ScPO₄(100) (zircon structure)", "family": "metal films on oxides and halides", "design": {"metal": "Ru(0001)", "substrate": "ScPO4(100)"}, "interface": "Ru(0001) on ScPO₄(100) (zircon structure)", "metal_structure": "hcp", "model": "A clean film on a clean face, at 0 K. It is strained to a common cell with at least six of its atoms to a layer, and never to a smaller one or a multiple of that, even where the two lattices match, so it usually meets the face at many different sites. The work of adhesion is the work to part them, or twice the metal's surface energy if that is less. The contact angle follows from it by the Young–Dupré equation.", "method": "r²SCAN+rVV10 with PAW at 450 eV, in the DFT code. The learned potential PET-MAD searched for the face's reconstruction and the film's placing, and DFT relaxed the lowest that it found, with the ceramic's lower half held and the film's outer layers rigid. There is no dipole correction. Each material's crystal and surface energy, and an insulator's band edges, were calculated once beforehand, and aren't among this design's timed runs.", "check_against_measurements": {"summary": "The work of adhesion was compared with published wetting, mostly read at second hand (Harding 1970, Ogino 1973, Li 1992, Gladkikh 2015, and others). Nearly all is of liquid drops, whose works were divided by 0.78, the median ratio of the liquids' measured tensions to the calculated surface energies. On 46 pairs, changes were 0.73 J/m² off, against 0.84 for predicting none, but changes of substrate alone were no better than predicting none, and Fe, Co and Ni on silica came out about 1 J/m² too low. So the least change is supported only for a change of metal. A single contact angle, fitted to all pairs, does better, at 0.60. Pairs that reacted in the laboratory were left out, though some are allowed here, such as Ti on MgO. The angle was not scored, and the height and the barrier are unchecked. Three pairs that were found later, on Y₂O₃ and BaTiO₃, were missed by 0.4 to 0.6 J/m², and leave those figures nearly as they are. Only 16 of the listed crystals were compared, so the rest are unchecked, as are films of Sb, Bi and compounds.", "properties": {"work of adhesion": {"bar": "missed, with an error in a change of 0.73 J/m² where at most 0.45 was allowed, and 73% of signs right where 80% were needed", "least_change_taken_as_resolved": "0.8 J/m²"}}, "failed": {"a work of adhesion's change between two substrates": "an error in a change of 0.68 J/m², against a bar of 0.45 and 0.60 for predicting no change"}}, "warnings": ["To fit the cell, the film is strained by over 7% in one direction, far more than a thick film would hold. The work to part is that strained film's, while the metal's surface energy, which sets the contact angle and caps the work of adhesion, is the unstrained one."], "work_of_adhesion_J_per_m2": 0.93, "work_to_part_J_per_m2": 0.93, "work_to_part_before_sides_relax_J_per_m2": 1.19, "work_to_part_by_PET_MAD_J_per_m2": 0.41, "given_back_as_sides_relax_J_per_m2": {"film": 0.04, "ceramic": 0.22}, "contact_angle_degrees": 136, "metal_surface_energy_J_per_m2": 3.24, "ceramic_surface_energy_mean_of_both_faces_J_per_m2": 0.94, "first_layer_above_highest_ceramic_atom_angstrom": 2.05, "first_layer_to_nearest_ceramic_atom": {"Ru–O": {"least_angstrom": 2.15, "mean_angstrom": 2.8, "film_atoms": 12, "film_atoms_near_the_least": 4, "near_means_within_angstrom": 0.35}, "Ru–Sc": {"least_angstrom": 3.28, "mean_angstrom": 3.71, "film_atoms": 12, "film_atoms_near_the_least": 5, "near_means_within_angstrom": 0.35}, "Ru–P": {"least_angstrom": 3.28, "mean_angstrom": 3.75, "film_atoms": 12, "film_atoms_near_the_least": 5, "near_means_within_angstrom": 0.35}}, "in_the_top_angstrom_of_a_cell_of_the_bare_face": "2 O", "area_angstrom2": 76.0, "film_principal_strains": [0.0739, -0.0626], "angle_as_laid_between_film_shortest_in_plane_bond_and_face_shortest_repeat_degrees": 0.0, "k_mesh": [4, 2, 1], "electron_barrier_with_HSE06_edges_eV": 2.4, "ceramic_HSE06_gap_on_its_mesh_eV": 6.75, "barrier_range_over_the_middle_atoms_eV": 0.24, "barrier_definition": "The bulk's HSE06 conduction edge, lined up on the electrostatic potential at the slab's middle atoms, less the slab's r²SCAN+rVV10 Fermi level. The range is the span of those atoms' line-ups. That span is between single sites of a thin, relaxed slab, and isn't the mean's error. In 173 test designs the innermost atoms alone moved the mean by at most about 0.25 eV.", "bulk_HSE06_and_r2SCAN_edges_seconds_on_16_CPUs": 99, "crystals": ["ScPO₄ is indexed in I41/amd, with a = 6.565 Å, c = 5.790 Å, as DFT relaxed it. It started from the Crystallography Open Database's entry 9001949, which PET-MAD relaxed first."], "structure_relaxed_by_PET_MAD": {"cell_angstrom": [[5.79, 0.0, 0.0], [0.0, 13.13, 0.0], [0.0, 0.0, 28.418]], "elements": ["O", "O", "O", "O", "Sc", "Sc", "Sc", "Sc", "P", "P", "O", "O", "P", "P", "O", "O", "O", "O", "O", "O", "O", "O", "O", "O", "O", "O", "O", "O", "Sc", "Sc", "Sc", "Sc", "P", "P", "P", "P", "O", "O", "O", "O", "O", "O", "O", "O", "O", "O", "O", "O", "O", "O", "O", "O", "Sc", "Sc", "Sc", "Sc", "P", "P", "P", "P", "O", "O", "O", "O", "O", "O", "O", "O", "O", "O", "O", "O", "Ru", "Ru", "Ru", "Ru", "Ru", "Ru", "Ru", "Ru", "Ru", "Ru", "Ru", "Ru", "Ru", "Ru", "Ru", "Ru", "Ru", "Ru", "Ru", "Ru", "Ru", "Ru", "Ru", "Ru", "Ru", "Ru", "Ru", "Ru", "Ru", "Ru", "Ru", "Ru", "Ru", "Ru", "Ru", "Ru", "Ru", "Ru", "Ru", "Ru", "Ru", "Ru", "Ru", "Ru", "Ru", "Ru", "Ru", "Ru"], "positions_angstrom": [[3.948, 0.001, 5.501], [3.948, 6.566, 5.501], [3.288, 3.282, 5.5], [3.288, 9.847, 5.5], [1.54, 3.284, 6.745], [1.54, 9.849, 6.745], [5.697, 0.0, 6.744], [5.697, 6.565, 6.744], [2.901, 0.0, 6.591], [2.901, 6.565, 6.591], [1.876, 5.397, 6.571], [1.876, 11.962, 6.571], [4.336, 3.283, 6.59], [4.336, 9.848, 6.59], [1.878, 1.169, 6.576], [1.878, 7.734, 6.576], [5.36, 2.115, 6.573], [5.36, 8.68, 6.573], [5.359, 4.452, 6.573], [5.359, 11.017, 6.573], [3.805, 13.128, 7.872], [3.805, 6.563, 7.872], [3.431, 3.284, 7.872], [3.431, 9.849, 7.872], [0.467, 13.129, 8.785], [0.467, 6.564, 8.785], [0.98, 3.283, 8.785], [0.98, 9.848, 8.785], [4.342, 0.0, 9.972], [4.342, 6.565, 9.972], [2.895, 3.282, 9.972], [2.895, 9.848, 9.972], [5.79, 3.282, 9.972], [5.79, 9.848, 9.972], [1.447, 0.0, 9.972], [1.447, 6.565, 9.972], [4.815, 4.47, 9.972], [4.815, 11.035, 9.972], [2.422, 5.378, 9.972], [2.422, 11.943, 9.972], [4.815, 2.095, 9.972], [4.815, 8.66, 9.972], [2.422, 1.187, 9.972], [2.422, 7.752, 9.972], [0.977, 3.274, 11.175], [0.961, 9.843, 11.186], [0.487, 0.007, 11.185], [0.47, 6.576, 11.174], [3.402, 3.249, 12.121], [3.377, 9.846, 12.096], [3.857, 13.139, 12.081], [3.837, 6.605, 12.104], [1.51, 3.287, 13.267], [1.441, 9.854, 13.271], [5.798, 13.138, 13.27], [5.735, 6.572, 13.25], [2.911, 13.118, 13.287], [2.841, 6.563, 13.272], [4.404, 3.299, 13.286], [4.321, 9.866, 13.305], [1.952, 1.19, 13.351], [1.855, 7.749, 13.314], [5.387, 2.11, 13.328], [5.286, 8.666, 13.358], [1.864, 5.384, 13.229], [1.89, 11.964, 13.295], [5.383, 4.477, 13.228], [5.342, 11.02, 13.311], [3.95, 13.06, 14.413], [3.788, 6.502, 14.472], [3.476, 3.379, 14.498], [3.288, 9.924, 14.441], [0.145, 1.733, 16.552], [2.732, 1.665, 16.648], [1.474, 3.908, 16.533], [0.044, 5.996, 16.636], [4.198, 3.816, 16.58], [3.0, 6.164, 16.511], [1.318, 8.261, 16.569], [-0.017, 10.467, 16.522], [4.504, 8.24, 16.643], [2.992, 10.387, 16.562], [1.375, 12.589, 16.602], [4.304, 12.741, 16.498], [1.363, 1.009, 18.666], [4.407, 1.09, 18.621], [2.816, 3.206, 18.668], [1.58, 5.44, 18.628], [0.051, 3.299, 18.611], [4.258, 5.421, 18.64], [2.84, 7.655, 18.629], [1.4, 9.856, 18.606], [0.072, 7.577, 18.68], [4.408, 9.778, 18.651], [2.98, 11.996, 18.612], [-0.123, 11.996, 18.618], [0.001, 1.717, 20.79], [2.896, 1.717, 20.79], [1.448, 3.905, 20.79], [0.001, 6.093, 20.79], [4.343, 3.905, 20.79], [2.896, 6.093, 20.79], [1.448, 8.282, 20.79], [0.001, 10.47, 20.79], [4.343, 8.282, 20.79], [2.896, 10.47, 20.79], [1.448, 12.658, 20.79], [4.343, 12.658, 20.79], [1.448, 0.987, 22.918], [4.343, 0.987, 22.918], [2.896, 3.176, 22.918], [1.448, 5.364, 22.918], [0.001, 3.176, 22.918], [4.343, 5.364, 22.918], [2.896, 7.552, 22.918], [1.448, 9.741, 22.918], [0.001, 7.552, 22.918], [4.343, 9.741, 22.918], [2.896, 11.929, 22.918], [0.001, 11.929, 22.918]]}, "structure_relaxed_by_DFT": {"cell_angstrom": [[5.79, 0.0, 0.0], [0.0, 13.13, 0.0], [0.0, 0.0, 28.418]], "elements": ["O", "O", "O", "O", "Sc", "Sc", "Sc", "Sc", "P", "P", "O", "O", "P", "P", "O", "O", "O", "O", "O", "O", "O", "O", "O", "O", "O", "O", "O", "O", "Sc", "Sc", "Sc", "Sc", "P", "P", "P", "P", "O", "O", "O", "O", "O", "O", "O", "O", "O", "O", "O", "O", "O", "O", "O", "O", "Sc", "Sc", "Sc", "Sc", "P", "P", "P", "P", "O", "O", "O", "O", "O", "O", "O", "O", "O", "O", "O", "O", "Ru", "Ru", "Ru", "Ru", "Ru", "Ru", "Ru", "Ru", "Ru", "Ru", "Ru", "Ru", "Ru", "Ru", "Ru", "Ru", "Ru", "Ru", "Ru", "Ru", "Ru", "Ru", "Ru", "Ru", "Ru", "Ru", "Ru", "Ru", "Ru", "Ru", "Ru", "Ru", "Ru", "Ru", "Ru", "Ru", "Ru", "Ru", "Ru", "Ru", "Ru", "Ru", "Ru", "Ru", "Ru", "Ru", "Ru", "Ru"], "positions_angstrom": [[3.948, 0.001, 5.501], [3.948, 6.566, 5.501], [3.288, 3.282, 5.5], [3.288, 9.847, 5.5], [1.54, 3.284, 6.745], [1.54, 9.849, 6.745], [5.697, 0.0, 6.744], [5.697, 6.565, 6.744], [2.901, 0.0, 6.591], [2.901, 6.565, 6.591], [1.876, 5.397, 6.571], [1.876, 11.962, 6.571], [4.336, 3.283, 6.59], [4.336, 9.848, 6.59], [1.878, 1.169, 6.576], [1.878, 7.734, 6.576], [5.36, 2.115, 6.573], [5.36, 8.68, 6.573], [5.359, 4.452, 6.573], [5.359, 11.017, 6.573], [3.805, 13.128, 7.872], [3.805, 6.563, 7.872], [3.431, 3.284, 7.872], [3.431, 9.849, 7.872], [0.467, 13.129, 8.785], [0.467, 6.564, 8.785], [0.98, 3.283, 8.785], [0.98, 9.848, 8.785], [4.342, 0.0, 9.972], [4.342, 6.565, 9.972], [2.895, 3.282, 9.972], [2.895, 9.848, 9.972], [5.79, 3.282, 9.972], [5.79, 9.848, 9.972], [1.447, 0.0, 9.972], [1.447, 6.565, 9.972], [4.815, 4.47, 9.972], [4.815, 11.035, 9.972], [2.422, 5.378, 9.972], [2.422, 11.943, 9.972], [4.815, 2.095, 9.972], [4.815, 8.66, 9.972], [2.422, 1.187, 9.972], [2.422, 7.752, 9.972], [0.985, 3.272, 11.154], [0.971, 9.843, 11.164], [0.476, 0.003, 11.164], [0.463, 6.576, 11.154], [3.397, 3.246, 12.081], [3.37, 9.846, 12.057], [3.864, 13.124, 12.044], [3.844, 6.6, 12.068], [1.511, 3.288, 13.287], [1.446, 9.848, 13.255], [5.788, 13.125, 13.256], [5.731, 6.555, 13.277], [2.908, 13.114, 13.247], [2.839, 6.561, 13.231], [4.406, 3.283, 13.242], [4.324, 9.854, 13.263], [1.958, 1.187, 13.296], [1.859, 7.749, 13.273], [5.385, 2.094, 13.278], [5.28, 8.654, 13.304], [1.874, 5.376, 13.181], [1.898, 11.954, 13.257], [5.372, 4.468, 13.189], [5.335, 11.015, 13.266], [3.945, 13.066, 14.38], [3.782, 6.506, 14.439], [3.476, 3.332, 14.46], [3.29, 9.894, 14.402], [0.145, 1.72, 16.504], [2.761, 1.698, 16.547], [1.441, 3.922, 16.502], [0.049, 6.016, 16.551], [4.233, 3.833, 16.516], [2.995, 6.151, 16.485], [1.315, 8.252, 16.513], [0.036, 10.479, 16.487], [4.488, 8.26, 16.546], [2.979, 10.4, 16.501], [1.388, 12.607, 16.526], [4.302, 12.718, 16.469], [1.422, 1.005, 18.553], [4.37, 1.069, 18.546], [2.835, 3.21, 18.576], [1.531, 5.434, 18.561], [0.047, 3.262, 18.537], [4.306, 5.404, 18.561], [2.895, 7.638, 18.554], [1.412, 9.816, 18.533], [0.016, 7.572, 18.566], [4.405, 9.784, 18.565], [2.936, 11.977, 18.541], [-0.058, 11.986, 18.551], [0.006, 1.712, 20.677], [2.901, 1.712, 20.677], [1.454, 3.901, 20.677], [0.006, 6.089, 20.677], [4.348, 3.901, 20.677], [2.901, 6.089, 20.677], [1.454, 8.278, 20.677], [0.006, 10.466, 20.677], [4.348, 8.278, 20.677], [2.901, 10.466, 20.677], [1.454, 12.654, 20.677], [4.348, 12.654, 20.677], [1.454, 0.983, 22.805], [4.348, 0.983, 22.805], [2.901, 3.172, 22.805], [1.454, 5.36, 22.805], [0.006, 3.172, 22.805], [4.348, 5.36, 22.805], [2.901, 7.548, 22.805], [1.454, 9.736, 22.805], [0.006, 7.548, 22.805], [4.348, 9.736, 22.805], [2.901, 11.925, 22.805], [0.006, 11.925, 22.805]]}, "run_times": ["search of a film's placings with PET-MAD (120 atoms): 79 s on 16 vCPUs (AMD EPYC).", "r²SCAN+rVV10 relaxation of a slab, 5 runs (48 to 120 atoms): 35 to 303 s each on 16 vCPUs (AMD EPYC, Intel Xeon).", "r²SCAN+rVV10 levels of a slab (120 atoms): 259 s on 16 vCPUs (Intel Xeon)."]}